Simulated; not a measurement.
{"formula": "HfRhPtAl", "space_group": "I-4m2", "property": "Bader charges", "method": {"name": "r²SCAN, with Bader's analysis of the density", "program": "our DFT code", "known_error": "In our tests on over 100 crystals, our DFT code's and VASP's mean charges of an element differed by 0.01 e in the median, and by about 0.3 e at most, in perchlorates, where our DFT code's match a calculation with all the electrons."}, "notes": ["A Bader charge is not an oxidation state: in a salt it's usually smaller, and in an alloy it also counts how the atoms share the space.", "Our own script averages the atoms' charges, and gives any maximum of the density on a bond between two like atoms of a non-metal or metalloid to those atoms.", "Electrons between the atoms, as in an electride, count as an atom's unless the density has a maximum there.", "The values leave out spin–orbit coupling."], "values": {"mean_charges_e": {"Hf": 1.75, "Rh": -1.3, "Pt": -1.99, "Al": 1.54}, "mean_basin_volumes_Å3": {"Hf": 12.1, "Rh": 19.7, "Pt": 23.3, "Al": 7.9}}, "structure": {"cell": {"a": 4.124, "c": 7.405}, "sites": [["Hf", "2a", 0, 0, 0], ["Rh", "2c", 0, 0.5, 0.25], ["Pt", "2d", 0, 0.5, 0.75], ["Al", "2b", 0, 0, 0.5]], "relaxed_in": "r²SCAN", "starting_structure": "a calculated one from the Alexandria database"}, "ground_state": {"method": "r²SCAN", "program": "our DFT code", "energy_above_hull_meV_per_atom": 111, "magnetic_order": "none"}, "run_times": {"this_property": ["Our DFT code, r²SCAN single point with Bader charges (4 atoms, 3,456 k-points): 47 s on 4 vCPUs (Intel Xeon)."]}}